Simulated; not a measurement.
{"formula": "CaAg2", "space_group": "Cmcm", "property": "Bader charges", "method": {"name": "r²SCAN, with Bader's analysis of the density", "program": "our DFT code", "known_error": "In our tests on over 100 crystals, our DFT code's and VASP's mean charges of an element differed by 0.01 e in the median, and by about 0.3 e at most, in perchlorates, where our DFT code's match a calculation with all the electrons."}, "notes": ["Sites are numbered by element in the order of the structure's list, and are given only where an element's atoms differ by 0.05 e or more.", "A Bader charge is not an oxidation state: in a salt it's usually smaller, and in an alloy it also counts how the atoms share the space.", "Our own script averages the atoms' charges, and gives any maximum of the density on a bond between two like atoms of a non-metal or metalloid to those atoms.", "Electrons between the atoms, as in an electride, count as an atom's unless the density has a maximum there."], "caution": "The crystal's structure or ground state is in some doubt; see the notes after the results.", "structure": {"cell": {"a": 4.544, "b": 10.265, "c": 5.861}, "sites": [["Ca", "4c", 0, 0.2949, 0.25], ["Ag", "4a", 0, 0, 0], ["Ag", "4c", 0, 0.588, 0.25]], "relaxed_in": "r²SCAN", "starting_structure": "a calculated one from the Alexandria database"}, "values": {"mean_charges_e": {"Ca": 1.38, "Ag": -0.69}, "charges_of_unlike_sites_e": {"Ag1": -0.52, "Ag2": -0.86}, "mean_basin_volumes_Å3": {"Ca": 15.1, "Ag": 26.6}}, "ground_state": {"method": "r²SCAN", "program": "our DFT code", "energy_above_hull_meV_per_atom": 27, "magnetic_order": "none"}, "notes_on_the_results": {"notes": ["The remaining notes are on the crystal's structure and ground state.", "The crystal lies 27 meV per atom above another structure of this formula, one from the Materials Project in space group Imma."]}, "run_times": {"this_property": ["Our DFT code, r²SCAN single point with Bader charges (6 atoms, 672 k-points): 20 s on 4 vCPUs (AMD EPYC)."]}}